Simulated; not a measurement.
{"material": "Bi(0001) on LiGaO₂(010) (β-NaFeO₂ structure)", "family": "metal films on oxides and halides", "design": {"metal": "Bi(0001)", "substrate": "LiGaO2(010)"}, "interface": "Bi(0001) on LiGaO₂(010) (β-NaFeO₂ structure)", "metal_structure": "α-arsenic", "model": "A clean film on a clean face, at 0 K. It is strained to a common cell with at least six of its atoms to a layer, and never to a smaller one or a multiple of that, even where the two lattices match, so it usually meets the face at many different sites. The work of adhesion is the work to part them, or twice the metal's surface energy if that is less. The contact angle follows from it by the Young–Dupré equation.", "method": "r²SCAN+rVV10 with PAW at 450 eV, in the DFT code. The learned potential PET-MAD searched for the face's reconstruction and the film's placing, and DFT relaxed the lowest that it found, with the ceramic's lower half held and the film's outer layers rigid. There is no dipole correction. Each material's crystal and surface energy, and an insulator's band edges, were calculated once beforehand, and aren't among this design's timed runs.", "check_against_measurements": {"summary": "The work of adhesion was compared with published wetting, mostly read at second hand (Harding 1970, Ogino 1973, Li 1992, Gladkikh 2015, and others). Nearly all is of liquid drops, whose works were divided by 0.78, the median ratio of the liquids' measured tensions to the calculated surface energies. On 46 pairs, changes were 0.73 J/m² off, against 0.84 for predicting none, but changes of substrate alone were no better than predicting none, and Fe, Co and Ni on silica came out about 1 J/m² too low. So the least change is supported only for a change of metal. A single contact angle, fitted to all pairs, does better, at 0.60. Pairs that reacted in the laboratory were left out, though some are allowed here, such as Ti on MgO. The angle was not scored, and the height and the barrier are unchecked. Three pairs that were found later, on Y₂O₃ and BaTiO₃, were missed by 0.4 to 0.6 J/m², and leave those figures nearly as they are. Only 16 of the listed crystals were compared, so the rest are unchecked, as are films of Sb, Bi and compounds.", "properties": {"work of adhesion": {"bar": "missed, with an error in a change of 0.73 J/m² where at most 0.45 was allowed, and 73% of signs right where 80% were needed", "least_change_taken_as_resolved": "0.8 J/m²"}}, "failed": {"a work of adhesion's change between two substrates": "an error in a change of 0.68 J/m², against a bar of 0.45 and 0.60 for predicting no change"}}, "warnings": ["To fit the cell, the film is strained by over 7% in one direction, far more than a thick film would hold. The work to part is that strained film's, while the metal's surface energy, which sets the contact angle and caps the work of adhesion, is the unstrained one.", "There is no spin–orbit coupling, which weakens the bonds of metallic bismuth, and lowers the conduction edge of a compound of lead or bismuth."], "work_of_adhesion_J_per_m2": 0.42, "work_to_part_J_per_m2": 0.42, "work_to_part_before_sides_relax_J_per_m2": 0.73, "work_to_part_by_PET_MAD_J_per_m2": 0.25, "given_back_as_sides_relax_J_per_m2": {"film": 0.13, "ceramic": 0.19}, "contact_angle_degrees": 70, "metal_surface_energy_J_per_m2": 0.31, "ceramic_surface_energy_mean_of_both_faces_J_per_m2": 1.57, "first_layer_above_highest_ceramic_atom_angstrom": 2.36, "first_layer_to_nearest_ceramic_atom": {"Bi–O": {"least_angstrom": 2.29, "mean_angstrom": 2.93, "film_atoms": 6, "film_atoms_near_the_least": 2, "near_means_within_angstrom": 0.35}, "Bi–Ga": {"least_angstrom": 2.78, "mean_angstrom": 3.37, "film_atoms": 6, "film_atoms_near_the_least": 3, "near_means_within_angstrom": 0.35}, "Bi–Li": {"least_angstrom": 2.92, "mean_angstrom": 3.45, "film_atoms": 6, "film_atoms_near_the_least": 4, "near_means_within_angstrom": 0.35}}, "in_the_top_angstrom_of_a_cell_of_the_bare_face": "2 O, 1 Li and 1 Ga", "area_angstrom2": 107.2, "film_principal_strains": [0.0895, -0.0737], "angle_as_laid_between_film_shortest_in_plane_bond_and_face_shortest_repeat_degrees": 12.2, "k_mesh": [4, 2, 1], "electron_barrier_with_HSE06_edges_eV": 1.68, "ceramic_HSE06_gap_on_its_mesh_eV": 5.12, "barrier_range_over_the_middle_atoms_eV": 0.29, "barrier_definition": "The bulk's HSE06 conduction edge, lined up on the electrostatic potential at the slab's middle atoms, less the slab's r²SCAN+rVV10 Fermi level. The range is the span of those atoms' line-ups. That span is between single sites of a thin, relaxed slab, and isn't the mean's error. In 173 test designs the innermost atoms alone moved the mean by at most about 0.25 eV.", "bulk_HSE06_and_r2SCAN_edges_seconds_on_16_CPUs": 58, "crystals": ["LiGaO₂ is indexed in Pna21, with a = 5.373 Å, b = 6.331 Å, c = 4.986 Å, as DFT relaxed it. It started from the Crystallography Open Database's entry 1526802, which PET-MAD relaxed first.", "Bi is indexed in R-3m, with a = 4.521 Å, c = 12.034 Å, as DFT relaxed it. It started from the Crystallography Open Database's entry 9009658, which PET-MAD relaxed first."], "structure_relaxed_by_PET_MAD": {"cell_angstrom": [[4.986, 5.373, 0.0], [-9.973, 10.746, 0.0], [0.0, 0.0, 34.746]], "elements": ["O", "O", "O", "O", "Ga", "Ga", "Ga", "Ga", "Li", "Li", "Li", "Li", "O", "O", "O", "O", "O", "O", "O", "O", "Li", "Li", "Li", "Li", "Ga", "Ga", "Ga", "Ga", "O", "O", "O", "O", "O", "O", "O", "O", "Ga", "Ga", "Ga", "Ga", "Li", "Li", "Li", "Li", "O", "O", "O", "O", "O", "O", "O", "O", "Li", "Li", "Li", "Li", "Ga", "Ga", "Ga", "Ga", "O", "O", "O", "O", "O", "O", "O", "O", "Ga", "Ga", "Ga", "Ga", "Li", "Li", "Li", "Li", "O", "O", "O", "O", "O", "O", "O", "O", "Li", "Li", "Li", "Li", "Ga", "Ga", "Ga", "Ga", "O", "O", "O", "O", "O", "O", "O", "O", "Ga", "Ga", "Ga", "Ga", "Li", "Li", "Li", "Li", "O", "O", "O", "O", "O", "O", "O", "O", "Li", "Li", "Li", "Li", "Ga", "Ga", "Ga", "Ga", "O", "O", "O", "O", "Bi", "Bi", "Bi", "Bi", "Bi", "Bi", "Bi", "Bi", "Bi", "Bi", "Bi", "Bi", "Bi", "Bi", "Bi", "Bi", "Bi", "Bi", "Bi", "Bi", "Bi", "Bi", "Bi", "Bi", "Bi", "Bi", "Bi", "Bi", "Bi", "Bi", "Bi", "Bi", "Bi", "Bi", "Bi", "Bi"], "positions_angstrom": [[-4.338, 10.361, 5.5], [-9.324, 10.361, 5.5], [0.648, 4.988, 5.5], [-4.338, 4.988, 5.5], [-5.042, 8.826, 5.855], [-5.042, 14.199, 5.855], [-0.056, 3.453, 5.855], [-0.056, 8.826, 5.855], [-2.515, 10.302, 5.558], [-7.501, 10.302, 5.558], [2.472, 4.929, 5.558], [-2.515, 4.929, 5.558], [-1.803, 8.482, 5.654], [-6.789, 8.482, 5.654], [-6.789, 13.856, 5.654], [-1.803, 3.11, 5.654], [-4.309, 7.698, 7.083], [-4.309, 13.071, 7.083], [0.677, 2.325, 7.083], [0.677, 7.698, 7.083], [-4.926, 5.898, 7.061], [-4.926, 11.271, 7.061], [0.06, 0.525, 7.061], [0.06, 5.898, 7.061], [-2.461, 7.609, 7.132], [-2.461, 12.982, 7.132], [-7.447, 12.982, 7.132], [2.525, 7.609, 7.132], [-1.905, 5.863, 7.204], [-1.905, 11.236, 7.204], [-6.891, 11.236, 7.204], [3.082, 5.863, 7.204], [-1.908, 8.547, 8.642], [-6.894, 8.547, 8.642], [-6.894, 13.92, 8.642], [-1.908, 3.174, 8.642], [-2.466, 10.304, 8.702], [-7.452, 10.304, 8.702], [2.52, 4.931, 8.702], [-2.466, 4.931, 8.702], [-4.935, 8.505, 8.771], [-4.935, 13.878, 8.771], [0.051, 3.132, 8.771], [0.051, 8.505, 8.771], [-4.318, 10.375, 8.779], [-9.304, 10.375, 8.779], [0.669, 5.002, 8.779], [-4.318, 5.002, 8.779], [-1.822, 5.753, 10.229], [-1.822, 11.126, 10.229], [-6.808, 11.126, 10.229], [3.165, 5.753, 10.229], [-2.443, 7.621, 10.294], [-2.443, 12.994, 10.294], [-7.429, 12.994, 10.294], [2.543, 7.621, 10.294], [-4.957, 5.82, 10.305], [-4.957, 11.193, 10.305], [0.029, 0.447, 10.305], [0.029, 5.82, 10.305], [-4.407, 7.576, 10.372], [-4.407, 12.949, 10.372], [0.58, 2.203, 10.372], [0.58, 7.576, 10.372], [-4.415, 10.27, 11.825], [-9.403, 10.271, 11.826], [0.575, 4.886, 11.817], [-4.411, 4.887, 11.819], [-4.953, 8.507, 11.88], [-4.951, 13.881, 11.879], [0.035, 3.124, 11.887], [0.033, 8.499, 11.885], [-2.448, 10.301, 11.872], [-7.433, 10.308, 11.877], [2.544, 4.934, 11.881], [-2.442, 4.928, 11.879], [-1.82, 8.432, 11.969], [-6.806, 8.444, 11.961], [-6.804, 13.817, 11.965], [-1.818, 3.059, 11.971], [-4.324, 7.694, 13.423], [-4.317, 13.07, 13.422], [0.67, 2.319, 13.434], [0.666, 7.68, 13.427], [-4.948, 5.816, 13.439], [-4.948, 11.202, 13.468], [0.05, 0.44, 13.478], [0.054, 5.792, 13.436], [-2.472, 7.608, 13.482], [-2.464, 12.992, 13.471], [-7.451, 12.993, 13.474], [2.519, 7.608, 13.483], [-1.918, 5.848, 13.567], [-1.931, 11.227, 13.536], [-6.916, 11.231, 13.546], [3.062, 5.847, 13.567], [-1.93, 8.547, 14.992], [-6.912, 8.548, 14.99], [-6.892, 13.908, 15.0], [-1.903, 3.161, 14.995], [-2.49, 10.296, 15.036], [-7.435, 10.31, 15.061], [2.554, 4.924, 15.086], [-2.481, 4.904, 15.06], [-4.933, 8.561, 15.152], [-4.927, 13.885, 15.111], [0.051, 3.107, 15.165], [0.035, 8.56, 15.139], [-4.331, 10.417, 15.205], [-9.291, 10.367, 15.205], [0.692, 4.934, 15.187], [-4.328, 4.996, 15.168], [-1.819, 5.771, 16.55], [-1.856, 11.197, 16.506], [-6.794, 11.175, 16.551], [3.185, 5.786, 16.585], [-2.564, 7.599, 16.553], [-2.482, 12.97, 16.534], [-7.448, 12.901, 16.5], [2.461, 7.563, 16.52], [-5.04, 6.065, 16.469], [-4.973, 11.282, 16.695], [0.016, 0.467, 16.707], [-0.051, 6.073, 16.396], [-4.386, 7.662, 16.75], [-4.364, 13.012, 16.847], [0.674, 2.145, 16.909], [0.63, 7.636, 16.72], [-4.454, 14.443, 18.656], [-0.111, 15.674, 19.321], [-7.802, 18.517, 19.5], [-3.963, 19.295, 18.973], [-10.828, 21.764, 19.447], [-6.947, 22.904, 19.553], [-5.33, 17.384, 20.814], [-1.37, 18.338, 20.436], [-8.514, 20.996, 21.242], [-4.508, 22.008, 21.029], [-2.066, 13.704, 20.495], [-7.744, 25.479, 21.068], [-2.69, 15.975, 23.622], [-3.521, 11.498, 23.622], [-6.014, 19.557, 23.622], [-6.845, 15.08, 23.622], [-9.338, 23.139, 23.622], [-10.17, 18.662, 23.622], [-4.352, 14.184, 25.235], [-0.197, 15.079, 25.235], [-7.676, 17.766, 25.235], [-3.521, 18.662, 25.235], [-11.0, 21.348, 25.235], [-6.845, 22.244, 25.235], [-5.183, 16.87, 27.633], [-1.028, 17.766, 27.633], [-8.507, 20.452, 27.633], [-4.352, 21.348, 27.633], [-1.859, 13.288, 27.633], [-7.676, 24.93, 27.633], [-2.69, 15.975, 29.246], [-3.521, 11.498, 29.246], [-6.014, 19.557, 29.246], [-6.845, 15.08, 29.246], [-9.338, 23.139, 29.246], [-10.17, 18.662, 29.246]]}, "structure_relaxed_by_DFT": {"cell_angstrom": [[4.986, 5.373, 0.0], [-9.973, 10.746, 0.0], [0.0, 0.0, 34.746]], "elements": ["O", "O", "O", "O", "Ga", "Ga", "Ga", "Ga", "Li", "Li", "Li", "Li", "O", "O", "O", "O", "O", "O", "O", "O", "Li", "Li", "Li", "Li", "Ga", "Ga", "Ga", "Ga", "O", "O", "O", "O", "O", "O", "O", "O", "Ga", "Ga", "Ga", "Ga", "Li", "Li", "Li", "Li", "O", "O", "O", "O", "O", "O", "O", "O", "Li", "Li", "Li", "Li", "Ga", "Ga", "Ga", "Ga", "O", "O", "O", "O", "O", "O", "O", "O", "Ga", "Ga", "Ga", "Ga", "Li", "Li", "Li", "Li", "O", "O", "O", "O", "O", "O", "O", "O", "Li", "Li", "Li", "Li", "Ga", "Ga", "Ga", "Ga", "O", "O", "O", "O", "O", "O", "O", "O", "Ga", "Ga", "Ga", "Ga", "Li", "Li", "Li", "Li", "O", "O", "O", "O", "O", "O", "O", "O", "Li", "Li", "Li", "Li", "Ga", "Ga", "Ga", "Ga", "O", "O", "O", "O", "Bi", "Bi", "Bi", "Bi", "Bi", "Bi", "Bi", "Bi", "Bi", "Bi", "Bi", "Bi", "Bi", "Bi", "Bi", "Bi", "Bi", "Bi", "Bi", "Bi", "Bi", "Bi", "Bi", "Bi", "Bi", "Bi", "Bi", "Bi", "Bi", "Bi", "Bi", "Bi", "Bi", "Bi", "Bi", "Bi"], "positions_angstrom": [[-4.338, 10.361, 5.5], [-9.324, 10.361, 5.5], [0.648, 4.988, 5.5], [-4.338, 4.988, 5.5], [-5.042, 8.826, 5.855], [-5.042, 14.199, 5.855], [-0.056, 3.453, 5.855], [-0.056, 8.826, 5.855], [-2.515, 10.302, 5.558], [-7.501, 10.302, 5.558], [2.472, 4.929, 5.558], [-2.515, 4.929, 5.558], [-1.803, 8.482, 5.654], [-6.789, 8.482, 5.654], [-6.789, 13.856, 5.654], [-1.803, 3.11, 5.654], [-4.309, 7.698, 7.083], [-4.309, 13.071, 7.083], [0.677, 2.325, 7.083], [0.677, 7.698, 7.083], [-4.926, 5.898, 7.061], [-4.926, 11.271, 7.061], [0.06, 0.525, 7.061], [0.06, 5.898, 7.061], [-2.461, 7.609, 7.132], [-2.461, 12.982, 7.132], [-7.447, 12.982, 7.132], [2.525, 7.609, 7.132], [-1.905, 5.863, 7.204], [-1.905, 11.236, 7.204], [-6.891, 11.236, 7.204], [3.082, 5.863, 7.204], [-1.908, 8.547, 8.642], [-6.894, 8.547, 8.642], [-6.894, 13.92, 8.642], [-1.908, 3.174, 8.642], [-2.466, 10.304, 8.702], [-7.452, 10.304, 8.702], [2.52, 4.931, 8.702], [-2.466, 4.931, 8.702], [-4.935, 8.505, 8.771], [-4.935, 13.878, 8.771], [0.051, 3.132, 8.771], [0.051, 8.505, 8.771], [-4.318, 10.375, 8.779], [-9.304, 10.375, 8.779], [0.669, 5.002, 8.779], [-4.318, 5.002, 8.779], [-1.822, 5.753, 10.229], [-1.822, 11.126, 10.229], [-6.808, 11.126, 10.229], [3.165, 5.753, 10.229], [-2.443, 7.621, 10.294], [-2.443, 12.994, 10.294], [-7.429, 12.994, 10.294], [2.543, 7.621, 10.294], [-4.957, 5.82, 10.305], [-4.957, 11.193, 10.305], [0.029, 0.447, 10.305], [0.029, 5.82, 10.305], [-4.407, 7.576, 10.372], [-4.407, 12.949, 10.372], [0.58, 2.203, 10.372], [0.58, 7.576, 10.372], [-4.412, 10.261, 11.81], [-9.396, 10.258, 11.806], [0.58, 4.877, 11.801], [-4.409, 4.882, 11.807], [-4.961, 8.505, 11.882], [-4.959, 13.875, 11.883], [0.027, 3.121, 11.888], [0.024, 8.498, 11.887], [-2.45, 10.293, 11.873], [-7.433, 10.296, 11.877], [2.545, 4.921, 11.88], [-2.445, 4.922, 11.88], [-1.826, 8.422, 11.95], [-6.811, 8.431, 11.942], [-6.81, 13.804, 11.946], [-1.824, 3.052, 11.949], [-4.326, 7.68, 13.404], [-4.319, 13.047, 13.401], [0.67, 2.296, 13.409], [0.664, 7.666, 13.407], [-4.954, 5.804, 13.45], [-4.951, 11.185, 13.488], [0.055, 0.419, 13.472], [0.055, 5.778, 13.43], [-2.476, 7.593, 13.469], [-2.467, 12.967, 13.456], [-7.452, 12.966, 13.459], [2.518, 7.586, 13.463], [-1.92, 5.836, 13.536], [-1.935, 11.205, 13.508], [-6.913, 11.209, 13.515], [3.068, 5.831, 13.534], [-1.918, 8.539, 14.959], [-6.906, 8.526, 14.959], [-6.878, 13.888, 14.962], [-1.896, 3.151, 14.952], [-2.503, 10.283, 15.022], [-7.43, 10.288, 15.042], [2.559, 4.896, 15.056], [-2.484, 4.888, 15.036], [-4.936, 8.549, 15.139], [-4.921, 13.836, 15.112], [0.062, 3.089, 15.157], [0.04, 8.555, 15.131], [-4.339, 10.41, 15.194], [-9.29, 10.324, 15.147], [0.699, 4.928, 15.134], [-4.325, 4.988, 15.153], [-1.797, 5.753, 16.503], [-1.845, 11.186, 16.464], [-6.798, 11.145, 16.523], [3.2, 5.75, 16.544], [-2.528, 7.599, 16.539], [-2.486, 12.943, 16.511], [-7.438, 12.885, 16.485], [2.507, 7.547, 16.492], [-5.024, 6.043, 16.49], [-4.972, 11.202, 16.757], [0.033, 0.483, 16.625], [-0.029, 6.055, 16.363], [-4.345, 7.643, 16.699], [-4.375, 12.97, 16.823], [0.673, 2.148, 16.776], [0.662, 7.614, 16.682], [-4.38, 14.454, 18.569], [-0.001, 15.741, 19.413], [-7.663, 18.418, 19.402], [-3.864, 19.41, 18.949], [-10.737, 21.712, 19.337], [-6.763, 22.812, 19.414], [-5.188, 17.393, 20.75], [-1.303, 18.515, 20.487], [-8.391, 20.934, 21.085], [-4.366, 21.907, 20.98], [-1.955, 13.671, 20.416], [-7.583, 25.352, 20.977], [-2.667, 16.08, 23.294], [-3.498, 11.602, 23.294], [-5.992, 19.662, 23.294], [-6.823, 15.184, 23.294], [-9.316, 23.244, 23.294], [-10.147, 18.766, 23.294], [-4.33, 14.288, 24.906], [-0.174, 15.184, 24.906], [-7.654, 17.871, 24.906], [-3.498, 18.766, 24.906], [-10.978, 21.453, 24.906], [-6.823, 22.348, 24.906], [-5.161, 16.975, 27.305], [-1.005, 17.871, 27.305], [-8.485, 20.557, 27.305], [-4.33, 21.453, 27.305], [-1.836, 13.393, 27.305], [-7.654, 25.035, 27.305], [-2.667, 16.08, 28.918], [-3.498, 11.602, 28.918], [-5.992, 19.662, 28.918], [-6.823, 15.184, 28.918], [-9.316, 23.244, 28.918], [-10.147, 18.766, 28.918]]}, "run_times": ["search of a film's placings with PET-MAD (164 atoms): 182 s on 16 vCPUs (AMD EPYC).", "r²SCAN+rVV10 relaxation of a slab, 5 runs (36 to 164 atoms): 35 to 852 s each on 16 vCPUs (AMD EPYC, Intel Xeon).", "r²SCAN+rVV10 levels of a slab (164 atoms): 161 s on 16 vCPUs (AMD EPYC)."]}